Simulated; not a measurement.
{"material": "amorphous B₆₃Si₃₇ at 2.404 g/cm³", "family": "covalent amorphous films", "design": {"base": "Si", "second": "B", "second_percent": 63, "third": null, "third_percent": 0, "fourth": null, "fourth_percent": 0, "packing": 101}, "nominal_atomic_percent": {"B": 63.0, "Si": 37.0}, "method": "One cell of this glass, which learned potentials quenched from the melt and DFT then relaxed. One cell's values scatter about the glass's. Springs hindered gas molecules from forming while it was hot, and where there is Si they also hinder any O from bonding to C or H. The density is an input. So fast a quench leaves far more dangling bonds than a real film has, and the composition may really crystallise or unmix. VASP then calculated the cells in r²SCAN+rVV10 at one k-point, without spin. A cell counts as relaxed if no force is over 0.15 eV/Å. A learned potential proposes how the ions follow a strain or a field, and directions in which it slides are pinned. That can leave one cell's modulus a fifth too high. The moduli are Voigt's averages, an upper bound. Neighbours are counted within 0.4 Å of the sum of their covalent radii but not across four-membered rings, and their means are over the atoms other than hydrogen. The mean bond length averages each kind of bond's median, and leaves out bonds to hydrogen. The formation energy is from the elements' crystals and molecules, whose runs had their own cutoff and k-meshes, with no correction. The electrons' responses are plain r²SCAN's. The spectrum is of independent electrons on a finer mesh, with the empty bands raised by HSE06's shift. The index is at 633 nm, from ε∞ in a finite field, with that spectrum's dispersion. A defect's absorption can pull a cell's index below √ε∞.", "check_against_measurements": {"summary": "Against measurements on deposited films, at their measured densities, this method's mean error, and its root-mean-square error in a change, were: Young's modulus 15% high and 31% (9 cases, and 4 with no value); index 31% high and 76% (10 cases, and 7 with no value); dielectric constant κ 4% low and 23% (13 cases, and 1 with no value). Over amorphous materials of all sorts, they were 1% high and 2% for 50 bond lengths, and 1% high and 13% for 53 coordination numbers. The index did no better than predicting no change. No formation energy or thermal conductivity was compared.", "properties": {"Young's modulus": {"bar": "missed, with an error in a change of 31%, against a bar of 22% and 143% for predicting no change", "least_change_taken_as_resolved": "37%"}, "dielectric constant κ": {"bar": "missed, with an error in a change of 23%, against a bar of 15% and 40% for predicting no change", "least_change_taken_as_resolved": "27%"}, "mean bond length": {"bar": "missed, with an error in a change of 2.7% among films, against a bar of 2% and 22% for predicting no change", "least_change_taken_as_resolved": "4%"}, "mean coordination number": {"bar": "missed, with an error in a change of 13% (15% among films), against a bar of 10% and 69% for predicting no change", "least_change_taken_as_resolved": "17%"}}, "failed": {"refractive index": "an error in a change of 76%, against a bar of 3.5% and 18% for predicting no change"}}, "atoms_in_the_cell": {"B": 64, "Si": 38}, "density_g_per_cm3": 2.404, "youngs_modulus_gpa": 189.529, "mean_coordination": 5.137, "mean_bond_length_angstrom": 1.963, "formation_energy_ev_per_atom": 0.268, "pressure_gpa": -2.435, "bulk_modulus_gpa": 115.764, "shear_modulus_gpa": 77.224, "failures": [], "structure_from_the_learned_potential": {"cubic_cell_side_angstrom": 10.671, "positions_angstrom": {"B": [[6.552, 1.2, 9.758], [9.046, 9.263, 4.859], [8.369, 10.429, 1.556], [6.695, 0.794, 8.096], [3.724, 9.259, 5.331], [2.76, 5.512, 0.55], [9.622, 0.562, 2.546], [3.168, 8.728, 7.082], [2.087, 9.051, 1.754], [6.648, 10.463, 2.034], [3.118, 8.502, 0.469], [2.368, 7.094, 10.216], [1.669, 7.125, 2.706], [0.359, 6.494, 1.63], [8.92, 4.789, 4.82], [1.112, 5.822, 0.153], [0.525, 8.276, 1.78], [8.199, 4.543, 3.164], [7.82, 1.082, 2.761], [6.037, 4.985, 8.405], [6.268, 6.403, 7.385], [7.265, 4.707, 9.724], [6.486, 0.237, 3.703], [3.818, 6.928, 0.75], [9.992, 6.147, 5.011], [8.229, 5.881, 0.086], [4.432, 9.977, 6.758], [3.331, 7.89, 2.166], [5.46, 5.069, 9.991], [7.605, 8.628, 9.631], [2.315, 1.202, 5.431], [1.251, 0.273, 6.597], [8.885, 5.948, 9.01], [3.882, 0.41, 5.534], [9.121, 1.383, 4.026], [7.519, 8.911, 2.122], [7.33, 9.899, 5.022], [6.36, 9.244, 3.403], [10.176, 10.616, 4.196], [5.593, 0.328, 0.755], [3.344, 2.055, 10.238], [1.072, 0.031, 4.907], [7.859, 8.458, 3.823], [2.734, 10.505, 4.372], [1.602, 5.338, 1.84], [5.882, 8.125, 9.66], [7.654, 5.285, 7.893], [3.147, 6.135, 2.209], [6.856, 8.148, 8.085], [8.888, 0.239, 5.344], [4.091, 1.389, 1.252], [6.544, 5.558, 0.559], [7.519, 1.067, 4.7], [4.796, 1.11, 10.293], [5.179, 6.55, 8.867], [7.897, 6.941, 7.343], [8.694, 8.014, 8.429], [8.843, 7.378, 10.042], [1.018, 9.99, 9.476], [3.587, 9.947, 8.236], [2.97, 0.739, 7.141], [1.94, 10.043, 7.931], [1.478, 8.932, 0.115], [5.312, 6.712, 10.65]], "Si": [[8.32, 3.992, 6.524], [7.777, 2.887, 1.937], [10.098, 2.72, 9.631], [4.465, 9.562, 10.042], [1.501, 4.125, 7.609], [4.93, 5.529, 5.916], [2.577, 5.167, 5.757], [0.08, 7.547, 10.586], [2.582, 3.093, 4.44], [9.755, 3.297, 3.824], [1.686, 8.903, 5.659], [9.268, 7.633, 6.074], [7.775, 2.814, 10.251], [4.7, 5.943, 3.609], [8.416, 6.512, 3.817], [6.841, 2.168, 6.526], [6.431, 9.772, 6.943], [4.621, 8.308, 3.727], [5.326, 1.523, 4.614], [5.111, 3.595, 7.228], [1.084, 3.542, 2.701], [9.615, 9.148, 2.701], [3.834, 3.974, 10.552], [0.066, 4.95, 9.324], [3.351, 7.239, 8.404], [2.643, 0.202, 2.377], [9.952, 0.627, 6.952], [0.706, 1.393, 1.792], [9.755, 9.885, 8.741], [10.201, 2.882, 7.29], [1.172, 6.77, 4.656], [9.251, 5.638, 1.772], [1.261, 1.276, 10.215], [7.129, 7.593, 0.654], [6.217, 4.667, 2.38], [4.526, 2.801, 2.815], [8.051, 10.529, 10.225], [3.2, 2.496, 8.188]]}}, "structure_relaxed_by_dft": {"cubic_cell_side_angstrom": 10.671, "positions_angstrom": {"B": [[6.526, 1.233, 9.757], [9.06, 9.243, 4.856], [8.367, 10.437, 1.54], [6.765, 0.716, 8.101], [3.725, 9.267, 5.311], [2.746, 5.523, 0.511], [9.618, 0.577, 2.523], [3.174, 8.73, 7.063], [2.087, 9.072, 1.726], [6.616, 10.437, 2.045], [3.113, 8.512, 0.425], [2.337, 7.095, 10.188], [1.694, 7.159, 2.687], [0.347, 6.494, 1.664], [8.912, 4.779, 4.821], [1.081, 5.837, 0.164], [0.536, 8.3, 1.775], [8.216, 4.544, 3.165], [7.805, 1.062, 2.781], [6.051, 4.97, 8.372], [6.308, 6.416, 7.385], [7.275, 4.721, 9.704], [6.48, 0.215, 3.722], [3.804, 6.927, 0.723], [10.023, 6.126, 5.009], [8.201, 5.914, 0.114], [4.491, 9.91, 6.721], [3.348, 7.917, 2.111], [5.447, 5.059, 9.957], [7.511, 8.617, 9.647], [2.341, 1.2, 5.459], [1.213, 0.248, 6.587], [8.855, 5.928, 9.038], [3.897, 0.401, 5.536], [9.15, 1.386, 4.03], [7.471, 8.91, 2.098], [7.368, 9.901, 5.033], [6.341, 9.22, 3.367], [10.212, 10.645, 4.196], [5.567, 0.298, 0.778], [3.31, 2.021, 10.281], [1.118, 0.056, 4.869], [7.861, 8.449, 3.809], [2.787, 10.543, 4.332], [1.595, 5.335, 1.812], [5.85, 8.111, 9.654], [7.68, 5.261, 7.91], [3.138, 6.133, 2.181], [6.843, 8.114, 8.076], [8.926, 0.251, 5.351], [4.093, 1.429, 1.256], [6.519, 5.552, 0.547], [7.548, 1.031, 4.685], [4.796, 1.091, 10.28], [5.163, 6.541, 8.854], [7.971, 6.912, 7.439], [8.673, 8.117, 8.479], [8.822, 7.386, 10.044], [1.009, 9.995, 9.46], [3.607, 10.017, 8.165], [2.939, 0.739, 7.166], [1.95, 10.049, 7.96], [1.432, 8.9, 0.083], [5.289, 6.701, 10.621]], "Si": [[8.347, 3.983, 6.538], [7.749, 2.885, 1.988], [10.103, 2.684, 9.671], [4.447, 9.581, 10.007], [1.513, 4.177, 7.673], [4.975, 5.5, 5.93], [2.577, 5.237, 5.826], [0.028, 7.531, 10.638], [2.612, 3.123, 4.498], [9.755, 3.288, 3.802], [1.631, 8.935, 5.739], [9.349, 7.609, 6.091], [7.774, 2.823, 10.284], [4.662, 5.937, 3.639], [8.455, 6.53, 3.852], [6.904, 2.13, 6.57], [6.467, 9.731, 6.933], [4.603, 8.299, 3.691], [5.33, 1.485, 4.638], [5.131, 3.551, 7.225], [1.121, 3.557, 2.73], [9.634, 9.187, 2.703], [3.791, 3.971, 10.454], [0.013, 4.922, 9.376], [3.305, 7.143, 8.323], [2.67, 0.224, 2.348], [9.966, 0.668, 6.969], [0.676, 1.428, 1.76], [9.775, 9.928, 8.75], [10.216, 2.917, 7.318], [1.186, 6.816, 4.652], [9.233, 5.687, 1.791], [1.278, 1.234, 10.192], [7.053, 7.587, 0.652], [6.19, 4.672, 2.372], [4.583, 2.813, 2.817], [8.015, 10.499, 10.19], [3.202, 2.503, 8.218]]}}, "run_times": ["melt and quenches on learned NEPs in LAMMPS, and an anneal on PET-MAD-S 1.6, 6 runs (98 to 102 atoms): 5,858 to 9,469 s each on 4 vCPUs (AMD EPYC).", "r²SCAN+rVV10 relaxation in VASP, 6 runs (98 to 102 atoms): 358 to 860 s each on 16 vCPUs (AMD EPYC, Intel Xeon).", "r²SCAN response to a field in VASP, 2 runs (98 to 99 atoms): 549 to 1,470 s each on 16 vCPUs (AMD EPYC, Intel Xeon).", "r²SCAN+rVV10 force constants in VASP, 2 runs (98 to 99 atoms): 445 to 570 s each on 16 vCPUs (AMD EPYC).", "r²SCAN+rVV10 elastic constants in VASP, 6 runs (98 to 102 atoms): 539 to 2,158 s each on 16 vCPUs (AMD EPYC, Intel Xeon).", "HSE06 levels in VASP, 4 runs (98 to 102 atoms): 39 to 63 s each on 16 vCPUs (AMD EPYC, Intel Xeon).", "r²SCAN optical spectrum in VASP, 4 runs (98 to 102 atoms): 217 to 292 s each on 16 vCPUs (AMD EPYC, Intel Xeon).", "r²SCAN response to a field in VASP, with no result, 2 runs: 24 to 44 s each on 16 vCPUs (AMD EPYC, Intel Xeon)."]}